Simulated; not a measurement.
{"formula": "Mg4SiS6", "space_group": "Cc", "property": "refractive index and optical absorption", "method": {"name": "r²SCAN by independent particles, moved to HSE06's gap, without excitons, local fields, phonons or spin–orbit coupling", "program": "dft", "known_error": "In our tests on 54 crystals with direct gaps over 1.2 eV, it missed the refractive index measured below the gap by 3% on average, while Abbe numbers were about a quarter too high, and absorption near the edge was often only half the measured."}, "notes": ["The onsets share the error of HSE06's gap. In our tests on 150 semiconductors to which it gave 1 to 4 eV, HSE06 missed the measured gap by 0.3 eV on average, and was up to about 1 eV too narrow in ionic ones.", "The remaining notes are on the crystal's structure and ground state.", "The gap in r²SCAN is typically 20 to 30% too narrow, by our tests."], "values": {"refractive_index_at_long_wavelengths": 2.09, "electronic_permittivity": 4.35, "refractive_index_at_589_nm": 2.15, "refractive_index_at_589_nm_by_polarisation": {"at 28° from c": 2.14, "along b": 2.15, "at 49° from a": 2.15}, "birefringence_at_long_wavelengths": 0.015, "birefringence_at_589_nm": 0.017, "abbe_number": 25, "onset_of_direct_absorption_at_1_per_μm_eV": 4.59, "onset_above_band_gap_eV": 0.78, "onset_of_direct_absorption_at_10_per_μm_eV": 5.39, "direct_absorption_at_589_nm_per_μm": 0, "efficiency_of_an_ideal_solar_cell_0.5_μm_thick_by_direct_absorption_percent": 0.0}, "structure": {"cell": {"a": 12.115, "b": 6.878, "c": 12.183, "beta": 110.7}, "sites": [["Mg", "4a", 0, 0.0857, 0], ["Mg", "4a", 0.1338, 0.3139, 0.3487], ["Mg", "4a", 0.3211, 0.385, 0.6918], ["Mg", "4a", 0.3477, 0.1105, 0.0028], ["Si", "4a", 0.0698, 0.2233, 0.7528], ["S", "4a", 0.1182, 0.472, 0.6771], ["S", "4a", 0.1373, 0.032, 0.206], ["S", "4a", 0.1434, 0.2693, 0.9368], ["S", "4a", 0.3236, 0.2433, 0.5073], ["S", "4a", 0.3843, 0.2693, 0.1959], ["S", "4a", 0.4514, 0.277, 0.8871]], "relaxed_in": "r²SCAN", "starting_structure": "a calculated one from the Alexandria database"}, "ground_state": {"method": "r²SCAN", "program": "dft", "energy_above_hull_meV_per_atom": 44, "magnetic_order": "none"}, "notes_on_the_results": {"notes": ["Every transition is moved up by 0.49 eV, which makes the least direct gap 3.81 eV, as in HSE06. That is also its band gap.", "The transition across r²SCAN's least direct gap, at Γ, is weak: its Kane energy 2|p|²/m is 0.05 eV, as a mean over polarisations. The first transition at that point whose mean Kane energy is 1 eV or more lies 1.40 eV higher.", "Direct absorption that is under 1 per μm, but can still matter in a thick piece, begins at the least direct gap of 3.81 eV.", "Some polarisation reaches 1 per μm at 4.47 eV, and at 4.67 eV all of them do, a spread of 0.20 eV. The first polarisation lies along b and the last at 16° from c, 90° apart.", "Up to 11 eV, the mean ε₂, smoothed, has a peak of 9.6 at 6.7 eV."]}, "run_times": {"this_property": ["HSE06 single point with band energies (22 atoms, 15 k-points, bands at 4 k-points): 28 s on 16 vCPUs (AMD EPYC).", "r²SCAN single point with independent-particle optics, 2 runs (22 atoms, 32 k-points): 28 s (1 k-point for the optics, 42 empty bands) and 19 min (90 empty bands) on 4 vCPUs (AMD EPYC).", "Together these used 84 vCPU-minutes."]}}